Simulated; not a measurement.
{"formula": "ZrCu2Al2", "space_group": "I4/mmm", "property": "orbital make-up of the electronic states", "method": {"name": "r²SCAN, with Löwdin's projections of the states", "program": "our DFT code", "known_error": "In our tests on 61 crystals, our DFT code and VASP agreed within 0.05 eV on a centre and 1 point on a share nine times in ten, but another choice of orbitals often changes a share by 10 to 60% of itself, and typically moves a centre by 0.1 eV, or by 0.3 for an early metal's d and 0.7 for a metal's p."}, "notes": ["Our DFT code projects the states on free atoms' orbitals, made orthogonal by Löwdin's method, and our own script averages over energy, so counts and shares are approximate.", "A shell's centre is the mean energy of the middle 80% of its filled states, over all its element's atoms, and its marks are the means around their 10% and 90% points. Its count includes its share of the bonds, so a formally empty shell has one too.", "Energies are from the Fermi level, and states are counted down to −12 eV, or −17 for Zr 4d and Al 3p. A shell may have gaps between its marks, so its centre is a mean and needn't be a level. Weight in a distant band can pull a mark far out, and the centre too.", "Densities of states are of both spins, and are converged to about 5%, except beside narrow peaks and in dips. Those at the Fermi level are averaged over about 0.1 eV, so beside a steep edge they take in its tail.", "The rest of the states lies in shells that aren't named, such as most elements' outer s, or in no orbital, as between the atoms. Most metals' empty p shells aren't projected on, so their neighbours' counts and shares take in part of that weight."], "values": {"filled_shells": {"Zr 4d": {"electrons_per_atom": 3.0, "centre_eV": -1.85, "lower_mark_eV": -5.0, "upper_mark_eV": -0.2}, "Cu 3d": {"electrons_per_atom": 9.7, "centre_eV": -3.69, "lower_mark_eV": -4.5, "upper_mark_eV": -2.6}, "Al 3p": {"electrons_per_atom": 2.6, "centre_eV": -3.42, "lower_mark_eV": -7.4, "upper_mark_eV": -0.6}}, "states_at_the_fermi_level_per_eV_per_atom": 0.48, "mean_states_per_eV_per_atom_in_ranges_from_the_fermi_level": {"−1.5 to 0 eV": 0.59, "−0.3 to 0 eV": 0.5, "0 to 0.3 eV": 0.5, "0 to 1.5 eV": 0.32}, "shares_at_the_fermi_level_percent": {"Zr 4d": 57, "Al 3p": 20, "Cu 3d": 12, "the rest": 11}, "states_at_the_fermi_level_per_eV_per_atom_of_its_element": {"Zr 4d": 1.37, "Cu 3d": 0.14, "Al 3p": 0.23}}, "structure": {"cell": {"a": 3.904, "c": 10.217}, "sites": [["Zr", "2a", 0, 0, 0], ["Cu", "4e", 0, 0, 0.3893], ["Al", "4d", 0, 0.5, 0.25]], "relaxed_in": "r²SCAN", "starting_structure": "a calculated one from the Alexandria database"}, "ground_state": {"method": "r²SCAN", "program": "our DFT code", "energy_above_hull_meV_per_atom": 96, "magnetic_order": "none"}, "notes_on_the_results": {"notes": ["Within 1.5 eV of the Fermi level the density of states, per eV and atom and averaged over about 0.1 eV, is highest (0.72) at −0.65 eV. Within 1.5 eV of the Fermi level it is lowest (0.19) at +0.60 eV."]}, "run_times": {"this_property": ["Our DFT code, r²SCAN single point with density of states (5 atoms, 10×10×10 k-mesh, 18×18×18 k-mesh for the density of states): 55 s on 4 vCPUs (Intel Xeon)."]}}